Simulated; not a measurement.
{"formula": "ZrRuSi", "space_group": "P-62m", "property": "surface energy and work function", "of": {"face": "(1 1 -2 1)", "terminations": ["RuSi, with Zr at 0.44 Å beneath it as cut", "2 Si, with 2 Zr at 0.21 Å beneath it as cut"]}, "method": {"name": "r²SCAN on a slab", "program": "dft", "known_error": "In our r²SCAN tests, work functions were 0.2 eV too low on average and up to 0.7 (37 faces of 16 crystals), and five elements' mean surface energies within 21% of measurement; compounds' are untested."}, "notes": ["The surface stress is rough: in our test on one face of a metal, it went from 0.8 to 1.9 N/m with the mesh and the thickness.", "The cut breaks 15.6 Zr–Ru (2.93 to 3.04 Å), 12.1 Zr–Si (2.73 to 2.77 Å), 8.7 Ru–Si (2.46 to 2.58 Å), 6.9 Zr–Zr (3.48 Å) and 3.5 Ru–Ru (2.82 Å) bonds per nm², for the two new faces together.", "The slab's two sides differ, so its energy and stress are their means, and any pair of numbers is in the order of the terminations.", "The slab is bare and stoichiometric. A learned potential (PET-OMat) chose its cut and starting positions, from which r²SCAN relaxed it, with its middle held. A reconstruction may have been missed, and no other thickness was tried.", "The remaining notes are on the crystal's structure and ground state.", "A real form can lie above another if it is made at high pressure or temperature. DFT can also misrank two forms, as r²SCAN puts rutile above anatase, and hcp Co above bcc."], "structure": {"cell": {"a": 6.681, "c": 3.694}, "sites": [["Zr", "3f", 0.4146, 0, 0], ["Ru", "3g", 0.7559, 0, 0.5], ["Si", "1a", 0, 0, 0], ["Si", "2d", "1/3", "2/3", 0.5]], "relaxed_in": "r²SCAN", "starting_structure": "a measured one from the Crystallography Open Database", "slab": {"atoms": 45, "thickness_A": 12.4, "surface_cell": {"a": 7.63, "b": 7.63, "gamma": 98.6}}}, "values": {"mean_surface_energy_J_per_m2": 2.08, "work_function_eV": [4.48, 4.18], "mean_tensile_surface_stress_averaged_over_directions_N_per_m": 1.5, "outer_atoms_move_out_from_slab_middle_A": [{"Ru": -0.39, "Si": -0.04}, {"Si": -0.01}]}, "ground_state": {"method": "r²SCAN", "program": "dft", "energy_above_hull_meV_per_atom": 10, "magnetic_order": "none"}, "notes_on_the_results": {"notes": ["The remaining notes are on the crystal's structure and ground state.", "The crystal lies 10 meV per atom above another structure of this formula, one built by analogy with a form of HfRuSi, in space group Ima2."]}, "run_times": {"this_property": ["The learned potential PET-OMat, first guess at the structure, which DFT may not use (9 atoms): 9 s on 4 vCPUs (AMD EPYC).", "The learned potential PET-OMat, screening and relaxations of candidate slabs, 3 runs (at most 112 atoms): from 26 s (1 face) to 3.0 min (11 faces) on 16 vCPUs, summing to 4.5 min.", "r²SCAN relaxation in a fixed cell, 3 runs (cell with vacuum): from 27 s (27 atoms, 36 k-points, 5 steps) to 79 s (45 atoms, 25 k-points, 6 steps) on 16 vCPUs (AMD EPYC), summing to 2.8 min.", "r²SCAN single point, 3 runs (cell with vacuum): from 24 s (27 atoms, 81 k-points) to 63 s (45 atoms, 64 k-points) on 16 vCPUs (AMD EPYC), summing to 2.4 min.", "r²SCAN single point, 3 runs (9 atoms): from 28 s (1,458 k-points) to 2.9 min (1,728 k-points) on 4 vCPUs, summing to 4.6 min.", "Together these used 2.9 vCPU-hours.", "These runs were for 3 cuts of its faces together."]}}